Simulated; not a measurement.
{"property": "XPS core-level shifts at a defect", "host": "bixbyite In₂O₃", "formula": "In2O3", "space_group": "Ia-3", "defect": "Sb on a site of In", "symbol": "Sb_In(+2)", "charge": 2, "series": ["Core-level shifts of the host's atoms around a guest on a site of In in bixbyite In₂O₃"], "method": "Every value is calculated by DFT, and not measured, in the plane-wave PAW program VASP 6.6.1. The cell has 160 sites, on a lattice from r²SCAN in our DFT code, with one mean-value k-point, a cutoff of 410 eV and the PAW files In_d, O and Sb_d_GW. The start is the lowest state of this charge in an earlier search of many sites, shapes and spins, in r²SCAN and HSE06. Its relaxation is in the meta-GGA r²SCAN, as a closed shell. That state's bonds, charges and core levels are used to choose at most three atoms, within 5.5 Å of the defect. On that structure, r²SCAN, the screened hybrid HSE06 and the GGA PBEsol give each one's binding energy as the difference of two total energies (ΔSCF), without and with a whole core hole. Its electron leaves the cell, the valence electrons relax, and the atoms and the other core electrons are held. The hole has no spin, and there is no spin–orbit coupling. Such an energy holds a constant of the PAW file, so only its shift is given, from a reference in the same supercell. Our own code aligns each cell with the perfect one by its far atoms' core levels, and takes out the potential of a charged defect's images, as Kumagai and Oba's point charges (Phys. Rev. B 89, 195205) in the crystal's calculated static permittivity. Bader charges are from critic2, with the smooth valence density summed in the whole density's basins, so they can differ from all-electron ones. The warm-ups start from neutral atoms' density, which in a charged cell draws a harmless warning from VASP's mixer (BRMIX).", "definitions": "A positive shift is to a higher binding energy. It's that between two peaks of one sample, with one Fermi level, in the limit of few defects. A defect that moves the Fermi level also moves all the peaks together, which isn't counted. A charged defect's own potential is counted, with no screening by free carriers or by a nearby defect of the other sign. The initial-state part is from the Kohn–Sham core level in the ground state, and the screening part is the rest, which is negative where the electrons screen the hole better than at the reference. The final state is the one that an SCF with a closed shell reached, and there are no satellites, widths or intensities. Few atoms lie beside a dilute defect, so a shift doesn't show that its peak could be seen. A small v is a vacancy.", "lab_check": "This method missed its lab check, whose mark was a mean miss of 25%. On 36 shifts of a host's atom with one or two known bonds changed, r²SCAN's mean miss was 0.63 eV, or 56% of the measured shifts' mean size (59% in HSE06 and 52% in PBEsol). Of the 34 that were measured at 0.3 eV or more, it gave 33 the right sign and 1 almost no shift, but it gave the smaller shift of Si–H in silicon the wrong sign. All are lines of O, C, Si, Ge or As, so no metal's line was checked, and none was measured at a lone defect in a bulk crystal. They are of the same bond at a surface, at an interface or in a film, where its strain, screening and charge differ. Our shift was too large in 13 of the 14 where our defect was charged (mostly O–H), and too small in 15 of the 22 where it was neutral. On 6 shifts between two forms of a guest, mostly in heavily doped or implanted samples, r²SCAN's mean miss was 2.55 eV (89%), with every sign right. Most of that miss is from two shifts in SiO₂ between forms of opposite charge, which it made about 2.5 times too large.", "known_error": "In our tests in r²SCAN, a cell about twice as large moved 35 shifts at 16 charged defects by a mean 0.02 eV (1.5% of their mean size) and at most 0.08, and 12 shifts at 6 neutral ones by a mean 0.04 eV (6%) and at most 0.15, at a deep defect in silicon. A cutoff of 600 eV with harder PAW files for the light elements moved 20 shifts by a mean 0.01 eV (0.7%). Like atoms' core levels in the perfect cells differ by up to 0.04 eV, and mostly by under 0.01, so a shift of under 0.1 eV means little. Searching 47 defects again, with three times the random moves, found a state that was over 0.1 eV lower at 5 of their 154 stable charges (3%), all in oxides.", "notes": ["Sb's own line isn't given, as this defect is the reference for Sb's other forms in this crystal."], "lines": [{"line": "O 1s", "atom": "O3", "which": "the O whose bonds the defect changes most, or one of several such, which is on or near a site of its own, 2.0 Å from the nearest part of the defect", "neighbours_in_r²SCAN": "1 Sb at 2.01 Å and 3 In at 2.22 to 2.33 Å", "Bader_charge_in_r²SCAN_e": -1.28, "against": "the line of O in the perfect crystal", "shift_eV": {"r²SCAN": 1.38, "HSE06": 1.41, "PBEsol": 1.28}, "agreement_between_methods": "The three methods agree on the sign. They span 0.13 eV, or 10% of their mean size.", "parts_in_r²SCAN_eV": {"initial_state": 1.35, "screening": 0.03}, "alignment_and_images_included_in_r²SCAN_eV": 0.56, "reference_sites_in_r²SCAN": [{"neighbours": "4 In at 2.13 to 2.23 Å", "Bader_charge_e": -1.29}]}, {"line": "In 3d", "atom": "In8", "which": "of the In at and around the defect, the one with the largest initial-state shift, which is on or near a site of its own, 3.4 Å from the nearest part of the defect", "neighbours_in_r²SCAN": "6 O at 2.10 to 2.33 Å", "Bader_charge_in_r²SCAN_e": 1.93, "against": "the line of In on the same kind of site in the perfect crystal", "shift_eV": {"r²SCAN": 0.86, "HSE06": 0.88, "PBEsol": 0.82}, "shift_from_the_mean_line_of_all_its_sites_eV": {"r²SCAN": 0.87, "HSE06": 0.89, "PBEsol": 0.83}, "agreement_between_methods": "The three methods agree on the sign. They span 0.06 eV, or 7% of their mean size.", "parts_in_r²SCAN_eV": {"initial_state": 0.86, "screening": 0.0}, "alignment_and_images_included_in_r²SCAN_eV": 0.54, "reference_sites_in_r²SCAN": [{"share": 0.25, "neighbours": "6 O at 2.18 Å", "Bader_charge_e": 1.94, "shift_from_the_mean_eV": -0.04}, {"is_this_atom's": true, "share": 0.75, "neighbours": "6 O at 2.13 to 2.23 Å", "Bader_charge_e": 1.93, "shift_from_the_mean_eV": 0.01}]}], "structure_in_r²SCAN": {"shape": "One Sb lies on a 6-fold site of In, with 6 O at 2.01 Å. The site of In that holds Sb is of kind 1 of 2, which has 6 O at 2.18 Å in the perfect crystal.", "largest_force_eV_per_Å": 0.03, "triplet_above_the_closed_shell_at_this_structure_and_k_point_eV": 2.24, "nearest_and_most_shifted_atoms": {"columns": "atom, x, y and z (Å from the defect's middle), Bader charge (e), and initial-state shift (eV; In 3d and O 1s) from its own site in the perfect crystal, or for one of the defect's own atoms from its reference", "rows": ["Sb1 0.000 0.000 0.000 +2.98 –", "O2 0.825 -1.319 1.276 -1.29 +1.35", "O3 1.275 -0.825 -1.320 -1.28 +1.35", "O4 -0.825 1.320 -1.275 -1.29 +1.35", "O5 1.319 1.276 0.826 -1.28 +1.35", "O6 -1.275 0.826 1.320 -1.28 +1.35", "O7 -1.319 -1.275 -0.826 -1.28 +1.35", "In8 2.565 -2.203 0.004 +1.93 +0.86", "In9 0.004 -2.565 -2.203 +1.93 +0.86", "In10 -0.004 2.565 2.203 +1.93 +0.86", "In11 -2.565 2.203 -0.004 +1.93 +0.86", "In12 2.204 0.004 2.565 +1.93 +0.86", "In13 -2.204 -0.004 -2.565 +1.93 +0.86", "In14 -2.907 -0.039 2.547 +1.94 +0.68", "In15 2.907 0.040 -2.547 +1.94 +0.68", "In16 -2.547 -2.907 0.040 +1.94 +0.68"]}, "primitive_cell_Å": ["5.0785 5.0785 5.0785", "5.0785 -5.0785 -5.0785", "-5.0785 5.0785 -5.0785"], "supercell_matrix": [[-1, 1, 0], [-1, -1, -2], [-1, -2, -1]], "nearest_image_Å": 14.4}, "run_times": ["r²SCAN relaxation in VASP, with core levels and a triplet's single point (160 atoms): 985 s on 16 vCPUs (Intel Xeon).", "r²SCAN relaxation of the perfect cell in VASP, with core levels and Bader charges (160 atoms): 545 s on 16 vCPUs (AMD EPYC).", "r²SCAN single point in VASP, and its Bader charges in critic2 (160 atoms): 965 s on 16 vCPUs (AMD EPYC).", "r²SCAN single point in VASP, for Bader charges, with no result: 1,563 s on 16 vCPUs (AMD EPYC).", "r²SCAN single point in VASP, and its Bader charges in critic2 (160 atoms): 277 s on 32 vCPUs (AMD EPYC).", "r²SCAN single points without a core hole and with each, in VASP, from a semilocal warm-up, 3 runs (160 atoms): 1,473 to 4,233 s each on 16 vCPUs (AMD EPYC, Intel Xeon).", "HSE06 single point without a core hole, in VASP, from a semilocal warm-up, 2 runs (160 atoms): 1,614 to 2,458 s each on 16 vCPUs (AMD EPYC, Intel Xeon).", "HSE06 single point with a core hole, in VASP, from a semilocal warm-up, 5 runs (160 atoms): 1,408 to 2,913 s each on 16 vCPUs (AMD EPYC, Intel Xeon).", "PBEsol single points without a core hole and with each, in VASP, from a semilocal warm-up, 3 runs (160 atoms): 446 to 1,126 s each on 16 vCPUs (AMD EPYC).", "PBEsol single point without a core hole, in VASP, from a semilocal warm-up (160 atoms): 215 s on 16 vCPUs (AMD EPYC)."]}